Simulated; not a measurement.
{"formula": "HfPdAs", "space_group": "I4/mmm", "property": "Bader charges", "method": {"name": "r²SCAN, with Bader's analysis of the density", "program": "our DFT code", "known_error": "In our tests on over 100 crystals, our DFT code's and VASP's mean charges of an element differed by 0.01 e in the median, and by about 0.3 e at most, in perchlorates, where our DFT code's match a calculation with all the electrons."}, "notes": ["A Bader charge is not an oxidation state: in a salt it's usually smaller, and in an alloy it also counts how the atoms share the space.", "Our own script averages the atoms' charges, and gives any maximum of the density on a bond between two like atoms of a non-metal or metalloid to those atoms.", "Electrons between the atoms, as in an electride, count as an atom's unless the density has a maximum there.", "The values leave out spin–orbit coupling."], "caution": "The crystal's structure or ground state is in some doubt; see the notes after the results.", "structure": {"cell": {"a": 3.866, "c": 13.723}, "sites": [["Hf", "4e", 0, 0, 0.1678], ["Pd", "4c", 0, 0.5, 0], ["As", "4e", 0, 0, 0.3617]], "relaxed_in": "r²SCAN", "starting_structure": "a calculated one from the Alexandria database"}, "values": {"mean_charges_e": {"Hf": 1.67, "Pd": -0.4, "As": -1.26}, "mean_basin_volumes_Å3": {"Hf": 14.2, "Pd": 16.1, "As": 21.0}}, "ground_state": {"method": "r²SCAN", "program": "our DFT code", "energy_above_hull_meV_per_atom": 107, "magnetic_order": "none"}, "notes_on_the_results": {"notes": ["The remaining notes are on the crystal's structure and ground state.", "Another structure of this formula, one built by analogy with a form of HfNiAs, in space group Pnma, lies 11 meV per atom below the crystal."]}, "run_times": {"this_property": ["Our DFT code, r²SCAN single point with Bader charges (6 atoms, 972 k-points): 42 s on 4 vCPUs (Intel Xeon)."]}}